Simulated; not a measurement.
{"formula": "Ag7Au5", "space_group": "C2/m", "property": "optical response and colour of a metal", "method": {"name": "r²SCAN", "program": "dft", "known_error": "In our tests on 21 metals, its reflectance near 633 nm missed the measured one by 4 percentage points in the median, but by 19 to 28 in copper, TiN and AuAl₂, and in an earlier test by 38 in VN."}, "notes": ["The spectrum is that of independent particles, without local fields or spin–orbit coupling. The free electrons' damping isn't calculated, but taken as 0.1 eV. The transitions between bands are smeared by 0.1 eV, and their lifetimes, which would smooth peaks and dips, are left out.", "A reflectance is a flat surface's at normal incidence, and the colour is that of its mirror reflection in daylight. They and ε are means over polarisations. The film is free-standing and has that mean ε, and the sunlight is AM1.5G. The sphere is far smaller than the wavelength, and a value for a range is a mean over photon energy.", "r²SCAN puts the filled d bands of Ag and Au too high, so any transitions from them begin too low, in a true metal by some tenths of an eV.", "The lowest plasmon is taken as the first energy at which ε₁ rises through zero with an ε₂ under 2, or under 5 if that zero is sharp."], "values": {"unscreened_plasma_energy_of_free_electrons_eV": 7.65, "least_unscreened_plasma_energy_over_polarisations_eV": 7.42, "polarisation_of_plasmon_and_onset": "none, as they are those of the mean ε", "lowest_plasmon_eV": null, "interband_onset_eV": null, "reflectance_percent": {"450 nm": 52, "550 nm": 88, "633 nm": 93, "650 nm": 93}, "permittivity_at_633_nm": {"ε1": -16, "ε2": 2.5}, "interband_ε2": {"0.5 eV": 98, "0.75 eV": 35, "1 eV": 13, "1.25 eV": 6.3, "1.5 eV": 3.6, "2 eV": 1.7, "3 eV": 4.8, "5 eV": 3.9}, "plasmonic_quality_−ε1/ε2_at_633_nm": 6.3, "colour_CIELAB": {"L*": 94, "a*": -4, "b*": 27, "C*": 27}, "sunlight_absorbed_by_an_opaque_piece_percent": 15, "daylight_through_a_10_nm_film_percent": 59, "width_of_hyperbolic_range_eV": 0.0, "absorption_of_a_small_sphere_in_water_um2_per_um3": {"400 to 700 nm": 39, "700 to 1350 nm": 0.82}, "mean_interband_ε2_from_800_to_2500_nm": 25}, "structure": {"cell": {"a": 8.96, "b": 4.846, "c": 10.143, "beta": 107.13}, "sites": [["Ag", "2a", 0, 0, 0], ["Ag", "4i", 0.0837, 0, 0.7503], ["Ag", "4i", 0.1659, 0, 0.4989], ["Ag", "4i", 0.4149, 0, 0.7504], ["Au", "2d", 0, 0.5, 0.5], ["Au", "4i", 0.2513, 0, 0.2533], ["Au", "4i", 0.3338, 0, 0.0028]], "relaxed_in": "r²SCAN", "starting_structure": "a calculated one from the Alexandria database"}, "ground_state": {"method": "r²SCAN", "program": "dft", "energy_above_hull_meV_per_atom": 35, "magnetic_order": "none"}, "notes_on_the_results": {"notes": ["The free electrons' plasma energy is 7.65 eV (7.9 at 4° from a, 7.6 along b and 7.4 nearly perpendicular to the ab plane). The mean ε₁ first rises through zero at 5.71 eV, but with an ε₂ of 3.3 that is too damped to count as a plasmon. With such a loss a zero counts only if its width is under a fifth of its energy, and this one's width is more than that energy. The mean ε has no plasmon up to 23 eV.", "Up to 8 eV, the mean ε₂ of the transitions between bands has a local peak of 5.4 at 3.5 eV. It is already over 1 at 0.3 eV, the lowest energy that is looked at, so no onset is given.", "Between 0.5 and 5 eV, a small sphere of it in water absorbs with its most prominent peak at 2.70 eV, where its cross-section for each volume is 72 μm² per μm³ and ε is −4.4 + 2.8i for the polarisation that absorbs most. The sphere's plasmon needs ε₁ near −3.5 and a small ε₂.", "From 5.32 eV to 5.91 eV, ε₁ is negative for one polarisation and positive for another. But to count as hyperbolic it has to be larger in size than ε₂ in both, and no such range is 0.05 eV wide. Within that stretch it comes nearest at 5.64 eV, where ε is −0.27 + 3.3i perpendicular to the ab plane and 0.26 + 3.3i along a.", "The remaining notes are on the crystal's structure and ground state.", "Another structure of this formula, one from Alexandria in space group Pmm2, lies 11 meV per atom below the crystal."]}, "run_times": {"this_property": ["r²SCAN single point with independent-particle optics (12 atoms, 288 k-points, 144-point k-mesh for the optics, 180 bands, k·p interpolation between the k-points): 81 s on 16 vCPUs (Intel Xeon)."]}}